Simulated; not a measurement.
{"material": "amorphous Hf₆₇Al₁₈La₁₅ oxide", "nominal_atomic_percent": {"Al": 6.35, "Hf": 23.63, "La": 5.29, "O": 64.73}, "how_its_cells_were_made": "The learned potential PET-MAD-S 1.6 cooled 6 melts of about 102 atoms (starting temperature 4200 to 4500 K) at 92 to 99 K/ps, with its pressure corrected to DFT's, to 45% of their starting temperature, and then to 300 K in a few ps. VASP, in r²SCAN+rVV10 without spin, then relaxed each glass's atoms and volume at 0 K. Springs kept the hot anions from pairing. So fast a quench leaves more disorder than a real glass has, and the composition may really crystallise or unmix.", "cells": 6, "density": {"method": "The volume that VASP's r²SCAN+rVV10 gave after the learned potential's quench.", "known_error": "It was 4% from the measured density (root mean square) in 45 oxide glasses and dense films.", "g_per_cm3": 8.0}, "thermal_conductivity": {"method": "Calculated by the harmonic theory of Allen and Feldman, in r²SCAN+rVV10 without spin, by our plane-wave PAW DFT code. That relaxed each cell's atoms again at its volume, to 0.003 eV/Å, and found its force constants by perturbation theory, at 500 eV and Γ. They were interpolated to 4×4×4 wavevectors, with the long-ranged forces of the Born charges. A mode's diffusivity sums its couplings to the others by the heat flux, and we gave that sum's delta function a Gaussian's standard deviation of 1.1 to 1.2 meV, which is four spacings of the lower half of the modes. The modes have Bose–Einstein statistics, and the structure is frozen at every temperature. Anharmonicity, the long free paths of sound waves, any electrons' heat and a film's interfaces are left out.", "known_error": "It usually reads low, and it failed its check on films. For about 55 bulk oxide glasses at room temperature, it gave a median 0.8 of the measured value, and 0.65 to 1.1 for eight in ten. About a quarter of those were measured as diffusivities, which we multiplied by our own heat capacities. For 19 oxide and nitride films the median was 0.8 too, but that range was 0.5 to 1.6, and it predicted the changes between one laboratory's films no better than assuming none. In–Zn and In–Ga–Zn oxides read 0.45 to 0.75, and no oxide of Hf or Zr could be checked. Other temperatures are nearly unchecked, and the cold values can be much lower still, as Si₃N₄'s was at 100 K.", "numerical_tests": "In tests on three to fourteen oxide cells each, other k-points, a higher cutoff or HSE06 moved the value at 300 K by under 2%. Twice the atoms moved Al₂O₃'s by 2%, and SiO₂'s by −1 ± 8%. VASP's force constants, with our own sum, agreed within 3% in two cells.", "cautions": ["Some of these results are doubtful; see the notes after them."], "at_300_k_w_per_m_k": 0.806, "its_standard_error_over_the_cells": 0.01, "by_cell_at_300_k_w_per_m_k": {"1": 0.815, "2": 0.786, "3": 0.819, "4": 0.797, "5": 0.843, "6": 0.773}, "thermal_diffusivity_at_300_k_mm2_per_s": 0.33, "by_temperature_w_per_m_k": {"100 K": 0.392, "150 K": 0.542, "200 K": 0.659, "250 K": 0.744, "300 K": 0.806, "400 K": 0.883, "500 K": 0.926, "600 K": 0.952}, "notes_on_the_results": {"cautions": ["In cell 6, some interpolated modes away from Γ are imaginary, and are left out."]}}, "minimum_thermal_conductivity": {"method": "Cahill and Pohl's formula, for comparison, with the speeds of sound from Voigt's averages of VASP's r²SCAN+rVV10 elastic constants. For those a learned potential proposed how the ions follow a strain.", "known_error": "For about 75 oxides and nitrides, the value at 300 K was a median 1.0 times the measured one, and 0.7 to 1.6 for eight in ten. Such cells' Young's moduli average about a fifth under the measured ones, so the speeds are probably a tenth low.", "longitudinal_and_transverse_speeds_km_per_s": [4.77, 2.52], "at_300_k_w_per_m_k": 0.9, "at_high_temperature_w_per_m_k": 1.0}, "thermodynamics": {"method": "Our harmonic sums over the same r²SCAN+rVV10 modes of our DFT code, at constant volume.", "known_error": "They weren't checked against measurements. They leave out anharmonicity, expansion, the glass transition and the configurational entropy.", "heat_capacity_j_per_g_k": {"100 K": 0.128, "150 K": 0.19, "200 K": 0.24, "250 K": 0.277, "300 K": 0.305, "400 K": 0.34, "500 K": 0.361, "600 K": 0.373}, "vibrational_entropy_at_300_k_j_per_k_and_mole_of_atoms": 20.2, "zero_point_energy_mev_per_atom": 68.6}, "vibrations": {"method": "Our sums over the same harmonic r²SCAN+rVV10 modes and Allen–Feldman diffusivities of our DFT code, with the cells pooled. A participation ratio is 1 where all atoms share a mode's energy equally.", "known_error": "They weren't checked against measurements. In four cells of various glasses, VASP's wavenumbers agreed within about 5 cm⁻¹ (root mean square). So small a cell describes the lowest band poorly, and overstates a localised mode's participation ratio.", "columns": ["per cent of the modes", "their mean diffusivity in mm²/s", "per cent of the conductivity at 300 K", "their mean participation ratio at Γ", "per cent of the infrared intensity at Γ, by the Born charges of every cell"], "by_wavenumber_per_cm": {"0 to 50": [1.9, 0.778, 5.9, 0.16, 0.1], "50 to 100": [8.4, 0.465, 15.6, 0.23, 0.8], "100 to 150": [9.9, 0.382, 14.8, 0.25, 1.7], "150 to 200": [8.9, 0.301, 10.2, 0.31, 3.4], "200 to 250": [7.4, 0.249, 6.8, 0.36, 6.2], "250 to 300": [6.8, 0.28, 6.7, 0.36, 10.8], "300 to 350": [7.0, 0.293, 6.8, 0.35, 13.0], "350 to 400": [6.9, 0.31, 6.7, 0.34, 11.5], "400 to 450": [6.8, 0.321, 6.3, 0.34, 12.9], "450 to 500": [6.7, 0.314, 5.6, 0.33, 9.2], "500 to 550": [6.3, 0.294, 4.5, 0.31, 8.8], "550 to 600": [5.4, 0.289, 3.5, 0.28, 6.6], "600 to 650": [4.2, 0.293, 2.5, 0.28, 3.7], "650 to 700": [3.6, 0.278, 1.8, 0.27, 3.1], "700 to 750": [3.7, 0.22, 1.3, 0.22, 2.5], "750 to 800": [2.9, 0.173, 0.7, 0.16, 2.3], "800 to 850": [2.0, 0.134, 0.3, 0.1, 2.2], "850 to 900": [0.8, 0.076, 0.1, 0.05, 0.9], "900 to 950": [0.2, 0.04, 0.0, 0.03, 0.3]}}, "dielectric_response": {"method": "Perturbation theory in r²SCAN+rVV10 by our DFT code, on a shifted 2×2×2 mesh, with the ions' part from the harmonic modes at Γ. One soft mode can dominate that part in a cell, so these are medians over every cell.", "known_error": "These weren't themselves checked against measurements. In 356 oxide cells both constants were a median 2% above those of a method in VASP, whose static constant erred by about 25% against measured oxides. That one was 1.6 to 1.8 times too high for five of nine films with much La or Zr, and only 0.4 to 0.6 of the four highest measured constants, those of Nb₂O₅, SrTa₂O₆, LaLuO₃ and a bismuth borate.", "electronic_dielectric_constant": 4.09, "static_dielectric_constant": 18.6, "mean_born_charges_e": {"Al": 2.96, "Hf": 4.84, "La": 4.27, "O": -2.41}}, "run_times": ["r²SCAN+rVV10 relaxation, perturbation theory with a field and Allen–Feldman sums in our DFT code, 6 runs (102 atoms): 775 to 965 s each on 16 vCPUs (AMD EPYC)."]}